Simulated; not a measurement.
{"what": "The passage of one Fe atom through monolayer 1H-NbS₂ with one S vacancy in the upper face.", "series": ["Metals through monolayer 1H-NbS₂ with one S vacancy in the upper face (the metal changes)", "Fe through openings in monolayer 1H-NbS₂ (the opening changes)", "Fe through sheets with one chalcogen vacancy in the upper face (the sheet changes)"], "method": "Plane-wave PAW DFT in our DFT code, with a smooth cutoff about 510 eV, Gaussian smearing of 0.1 eV, a dipole correction and a search for lower electronic states at each minimum and top. Structures, and every value that names no other method, are from rev-vdW-DF2 on a shifted 2×2 k-mesh, at its own lattice constant. The values of r²SCAN+rVV10, RPBE are single points at those structures, and not their own minima or saddles. RPBE has no dispersion. In our tests r²SCAN+rVV10 made cells of this sheet magnetic with no guest, which is probably false and makes that method's values noisy. Each value under energies includes the change that rev-vdW-DF2 gave on a shifted 4×4 k-mesh. The periodic cell is neutral, with one guest, and the sheet free-standing, with no substrate, metal film or field. Energies are static, with no zero-point or thermal terms, and with collinear spin and no spin–orbit coupling.", "search": "The learned potential PET-MAD-S 1.6 proposed the structures: it dropped the atom on up to ten spots of each face (or of one, where they're alike) and put it at 16 random places in the sheet, all within 2.5 Å of the defect's middle, and relaxed 14 ways through, of which 2 had their minima relaxed in DFT. The minima and tops given here were then relaxed in rev-vdW-DF2, with every atom free and the cell fixed, the tops by a climbing elastic band. The atom was also dropped into the widest channel, and straight over the potential's best landing, in rev-vdW-DF2 itself. The path is the lowest over all those hops, which may be joined through copies by symmetry. Hops that looked far lower than the highest weren't climbed. No path was tried on which the atom stays behind in place of one of the sheet's, so a lower route may exist.", "lab_check": "The barriers are unchecked, as we found no measured one for a metal's passage through a known opening. Against related measurements, mostly on supported sheets or bulk crystals, r²SCAN+rVV10 missed two of our marks. Taking a top under the free atom's energy plus 0.3 eV as passable, it gave 4 of 5 reported outcomes (3 of them inferred with DFT's help), but not the only one that was blocked, Au at bilayer silica. For K on graphene it gave a binding 46% (0.46 eV) stronger, and a height just over 7% lower, than those on graphite, against marks of 25% and 7%. It met our marks on 6 bond lengths in graphene's holes (1.2% off on average; 4 are EXAFS fits of N-doped carbon powders) and on adatoms' sites and magnetism (5 of 6 right, but not Co's site).", "known_errors": "The search can miss a lower path or minimum. A second one, with other random starts and twice the effort, moved 5 of 58 random cases' barriers by over 0.1 eV: one down by 0.4 eV (53%), and four up by 8 to 14%. Another learned potential led DFT to a barrier over 0.1 eV lower in 2 of 27 (by 4 to 5%), and to such a deeper minimum in 1 of 28 (by 7% of its binding). Cells about twice as large moved 10 barriers by 0.05 eV on average (1.5% of their mean, but 45% of the smallest), and their binding energies by up to 7%, though the cases that depend most on the k-mesh weren't among them. In 4 cases VASP, on the same structures, differed by up to 0.02 eV in the barrier (at most 8%) and up to 0.13 eV in the binding energy (29% of that one).", "definitions": "A minimum counts if the guest has pulled none of the sheet's atoms from its place and lies within 3.3 Å of the defect's axis, or else only where no other was found. A landing is the lowest such one that an atom dropped from that side relaxed into, which can lie within the sheet, or at which the proposed paths stopped at over 2.1 Å from the middle on that side, if the way from there has the same top. A barrier is the path's top over that landing, so it leaves out the energy to get away again afterwards. The binding energy is the free atom's and the empty sheet's, less that of the deepest minimum that counts, which needn't lie on the path. A height is over the sheet's middle plane, as that lies about the atom. The solid metal is bcc Fe.", "empty_sheet": {"cell": "Nb16S31", "unstrained_lattice_constant_A": 3.332, "faces_are_alike": false, "widest_straight_channel_radius_to_the_nuclei_A": 1.91, "cell_moment_muB": {"rev-vdW-DF2": 0.0, "r²SCAN+rVV10": 0.02, "RPBE": 0.0}, "work_function_of_the_upper_face_eV": 6.08, "about": "This is the lowest form that was found from starts near the plain cut. One whose atoms have hopped to other sites could be lower.", "largest_move_as_the_opening_relaxed_A": 0.56}, "free_atom_moment_muB": {"rev-vdW-DF2": 4.0, "r²SCAN+rVV10": 4.0, "RPBE": 4.0}, "outcome": "A trap lies on the path, out of which the atom has to climb about 1.5 eV in rev-vdW-DF2, more than the barrier from above. In rev-vdW-DF2 the cell's moment is 3 μB at the upper landing and 0 at the top, so the barrier assumes that the spin changes freely on the way.", "energies": {"barrier_from_above_eV": {"rev-vdW-DF2": 1.27, "r²SCAN+rVV10": 1.99, "RPBE": 1.66}, "barrier_from_below_eV": {"rev-vdW-DF2": 1.73, "r²SCAN+rVV10": 2.31, "RPBE": 2.02}, "binding_energy_eV": {"rev-vdW-DF2": 4.34, "r²SCAN+rVV10": 4.21, "RPBE": 3.6}, "top_over_the_free_atom_eV": {"rev-vdW-DF2": -2.61, "r²SCAN+rVV10": -1.9, "RPBE": -1.58}, "deepest_minimum_over_the_solid_metal_eV": {"rev-vdW-DF2": 0.69}, "top_over_the_solid_metal_eV": {"rev-vdW-DF2": 2.42}, "deepest_minimum_over_an_adatom_on_the_perfect_sheet_eV": {"rev-vdW-DF2": 0.36, "r²SCAN+rVV10": 0.11, "RPBE": 0.33}, "top_over_an_adatom_on_the_perfect_sheet_eV": {"rev-vdW-DF2": 2.1, "r²SCAN+rVV10": 2.42, "RPBE": 2.34}}, "agreement": {"barrier_from_above": "The 3 functionals span 0.72 eV (57% of rev-vdW-DF2's value), and agree on the sign.", "binding_energy": "The 3 functionals span 0.74 eV (17% of rev-vdW-DF2's value), and agree on the sign.", "top_over_the_free_atom": "The 3 functionals span 1.03 eV (39% of rev-vdW-DF2's value), and agree on the sign."}, "landing_from_above": {"height_A": 1.81, "nearest_neighbours_A": {"S": [2.3, 2.3], "Nb": [2.6, 2.6, 3.16]}, "guest_hirshfeld_moment_muB": 2.96, "guest_bader_charge_e": 0.29, "largest_move_of_a_sheet_atom_A": 0.55, "cell_moment_muB": {"rev-vdW-DF2": 3.42, "r²SCAN+rVV10": 0.75, "RPBE": 3.9}, "work_function_of_the_upper_face_eV": 5.9}, "landing_from_below": {"height_A": -1.95, "nearest_neighbours_A": {"S": [2.15, 2.18, 2.18], "Nb": [2.73, 2.73, 2.84]}, "guest_hirshfeld_moment_muB": 2.32, "guest_bader_charge_e": 0.56, "largest_move_of_a_sheet_atom_A": 0.19, "cell_moment_muB": {"rev-vdW-DF2": 2.64, "r²SCAN+rVV10": 4.35, "RPBE": 2.9}, "work_function_of_the_upper_face_eV": 6.03}, "top_of_the_path": {"height_A": 0.15, "nearest_neighbours_A": {"S": [2.2, 2.27, 2.27, 2.28], "Nb": [2.3, 2.4, 2.5]}, "guest_hirshfeld_moment_muB": 0.0, "guest_bader_charge_e": 0.29, "largest_move_of_a_sheet_atom_A": 0.61, "cell_moment_muB": {"rev-vdW-DF2": 0.0, "r²SCAN+rVV10": 4.15, "RPBE": 0.0}, "work_function_of_the_upper_face_eV": 6.01, "energy_of_bending_the_sheet_alone_eV": 2.01}, "path": {"about": "From above to below, in rev-vdW-DF2, without the finer mesh. Energies count from the landing from above, and the images' include the smearing's entropy.", "steps": [{"minimum_eV": 0.0, "height_A": 1.81, "nearest_neighbours_A": {"S": [2.3, 2.3], "Nb": [2.6, 2.6, 3.16]}}, {"hop": "climbed", "top_eV": 0.85, "images_height_A": [1.81, 1.73, 1.61, 1.53, 1.15, 0.96, 1.14, 1.22, 1.29], "images_eV": [0.0, 0.23, 0.54, 0.48, 0.84, 0.46, 0.21, 0.04, -0.21], "images_cell_moment_muB": [3.4, 2.5, 2.3, 0.8, 0.4, 0.0, 2.3, 2.1, 2.3], "its_dips_relaxed": [{"minimum_eV": 0.47, "height_A": 1.43, "nearest_neighbours_A": {"Nb": [2.09, 3.05, 3.05], "S": [2.2, 2.2]}}]}, {"minimum_eV": -0.22, "height_A": 1.29, "nearest_neighbours_A": {"S": [2.27, 2.27, 2.33], "Nb": [2.59, 2.59, 2.98]}}, {"hop": "climbed", "top_eV": 1.29, "images_height_A": [1.29, 1.19, 0.64, 0.15, -0.09], "images_eV": [-0.21, 0.04, 1.09, 1.28, 0.85], "images_cell_moment_muB": [2.3, 2.4, 2.3, 0.0, 0.7]}, {"minimum_eV": 0.85, "height_A": -0.09, "nearest_neighbours_A": {"S": [2.25, 2.28, 2.29, 2.31, 2.31], "Nb": [2.3, 2.43, 2.43]}}, {"hop": "climbed", "top_eV": 1.13, "images_height_A": [-0.09, -0.1, -0.0, -0.01, 0.02], "images_eV": [0.85, 0.93, 1.11, 0.93, 0.85], "images_cell_moment_muB": [0.7, 0.7, 0.3, 0.7, 0.7]}, {"minimum_eV": 0.85, "height_A": 0.02, "nearest_neighbours_A": {"S": [2.25, 2.28, 2.29, 2.31, 2.31], "Nb": [2.3, 2.43, 2.43]}}, {"hop": "climbed", "top_eV": 1.29, "images_height_A": [0.02, -0.21, -0.76, -1.35, -1.5, -1.84, -1.95], "images_eV": [0.85, 1.29, 1.03, -0.07, -0.19, -0.22, -0.44], "images_cell_moment_muB": [0.7, 0.0, 2.2, 2.4, 2.4, 2.5, 2.9]}, {"minimum_eV": -0.46, "height_A": -1.95, "nearest_neighbours_A": {"S": [2.15, 2.18, 2.18], "Nb": [2.73, 2.73, 2.84]}}], "crosses_this_far_from_the_axis_A": 2.1, "higher_paths_tops_eV": [1.64]}, "structures": {"about": "Cartesian positions in Å, from rev-vdW-DF2, of the guest and of 24 of the sheet's atoms about its way.", "cell": [[13.329, 0.0, 0.0], [-6.664, 11.543, 0.0], [0.0, 0.0, 17.0]], "empty": ["Nb -1.89 1.09 -0.05", "S 0.00 0.00 -1.00", "Nb -3.37 3.80 0.00", "S -1.65 2.89 1.57", "S -1.70 2.93 -1.62", "Nb 0.01 -2.19 -0.06", "S 1.67 -2.87 1.56", "S 1.69 -2.93 -1.63", "Nb 1.90 1.09 -0.06", "S 3.32 -0.01 1.56", "S 3.38 0.00 -1.63", "Nb 0.00 3.83 -0.02", "S 1.65 2.88 1.57", "S 1.69 2.93 -1.63", "S 0.00 5.74 1.56", "S 0.00 5.76 -1.57", "Nb 3.33 -1.92 -0.03", "Nb 4.98 1.02 0.00", "Nb 3.37 3.80 0.00", "S -3.33 -0.01 1.57", "S -3.38 0.00 -1.62", "Nb -3.31 -1.92 -0.02", "S -1.67 -2.87 1.57", "S -1.69 -2.93 -1.63"], "landing_from_above": ["Fe 0.00 1.24 1.76", "Nb -1.72 1.02 -0.17", "S 0.00 -0.02 -1.55", "Nb -3.34 3.82 0.03", "S -1.65 2.84 1.62", "S -1.66 2.96 -1.60", "Nb 0.00 -2.00 -0.08", "S 1.63 -2.81 1.57", "S 1.67 -2.91 -1.60", "Nb 1.73 1.02 -0.16", "S 3.25 -0.01 1.52", "S 3.38 -0.05 -1.63", "Nb 0.00 3.87 0.01", "S 1.65 2.84 1.63", "S 1.66 2.95 -1.61", "S 0.00 5.74 1.61", "S 0.00 5.77 -1.55", "Nb 3.33 -1.94 -0.02", "Nb 4.96 0.98 -0.01", "Nb 3.33 3.81 0.03", "S -3.25 0.00 1.51", "S -3.38 -0.05 -1.64", "Nb -3.33 -1.94 -0.03", "S -1.63 -2.81 1.56", "S -1.67 -2.90 -1.60"], "landing_from_below": ["Fe 0.00 1.76 -1.97", "Nb -1.89 1.14 -0.11", "S 0.00 -0.11 -0.93", "Nb -3.38 3.85 -0.01", "S -1.65 2.90 1.50", "S -1.79 2.99 -1.77", "Nb 0.00 -2.22 0.06", "S 1.70 -2.90 1.62", "S 1.67 -2.95 -1.57", "Nb 1.89 1.14 -0.11", "S 3.27 -0.01 1.55", "S 3.40 -0.01 -1.63", "Nb 0.00 3.90 -0.10", "S 1.65 2.90 1.50", "S 1.79 2.99 -1.77", "S 0.00 5.73 1.55", "S 0.00 5.80 -1.62", "Nb 3.32 -1.91 -0.01", "Nb 4.98 1.00 0.02", "Nb 3.38 3.85 -0.01", "S -3.27 -0.01 1.55", "S -3.40 -0.01 -1.63", "Nb -3.32 -1.91 -0.01", "S -1.70 -2.90 1.62", "S -1.67 -2.94 -1.57"], "top_of_the_path": ["Fe 0.13 1.83 0.15", "Nb -2.14 1.12 -0.60", "S -0.06 0.03 -1.10", "Nb -3.35 3.89 -0.02", "S -1.58 2.68 1.39", "S -1.70 3.16 -1.73", "Nb 0.07 -2.11 -0.02", "S 1.66 -2.90 1.63", "S 1.70 -2.93 -1.58", "Nb 2.20 0.84 0.10", "S 3.50 -0.11 1.78", "S 3.45 -0.11 -1.63", "Nb -0.06 4.22 0.06", "S 1.55 2.83 1.62", "S 1.50 2.81 -1.39", "S -0.01 5.93 1.69", "S 0.01 5.93 -1.58", "Nb 3.36 -2.00 0.05", "Nb 5.08 0.99 0.05", "Nb 3.34 3.78 0.11", "S -3.25 0.04 1.30", "S -3.60 -0.18 -1.91", "Nb -3.33 -1.96 -0.14", "S -1.66 -2.81 1.53", "S -1.62 -2.95 -1.61"]}, "run_times": ["relaxation with rev-vdW-DF2 in our DFT code (3 atoms): 11 s on 8 vCPUs (AMD EPYC).", "starting structures, relaxed by the learned potential PET-MAD-S 1.6 (47 atoms): 49 s on 4 vCPUs (AMD EPYC).", "rev-vdW-DF2 relaxations in our DFT code, with searches for lower electronic states, 31 runs (47 to 48 atoms): 53 to 1,087 s each on 16 vCPUs (AMD EPYC, Intel Xeon).", "a search for resting places and paths, by the learned potential PET-MAD-S 1.6 (48 atoms): 859 s on 8 vCPUs (Intel Xeon).", "rev-vdW-DF2 climbing elastic band in our DFT code, with a search for lower electronic states at its top, 5 runs (48 atoms): 758 to 5,511 s each on 16 vCPUs (Intel Xeon).", "single points in our DFT code, with searches for lower electronic states, by rev-vdW-DF2, r²SCAN+rVV10, RPBE, 5 runs (1 to 48 atoms): 550 to 3,792 s each on 16 vCPUs (AMD EPYC, Intel Xeon).", "single points in our DFT code, with searches for lower electronic states, by rev-vdW-DF2 (47 atoms): 96 s on 16 vCPUs (AMD EPYC).", "rev-vdW-DF2 relaxation of the solid metal in our DFT code (1 atoms): 16 s on 8 vCPUs (Intel Xeon)."]}